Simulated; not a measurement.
{"formula": "Sc2CrC3", "space_group": "Pbam", "property": "surface energy and work function", "of": {"face": "(1 3 1)", "termination": "C, with CrC2 at 0.34 Å beneath it as cut"}, "method": {"name": "r²SCAN on a slab", "program": "dft", "known_error": "In our r²SCAN tests on four faces of Fe and Ni, work functions were 0.25 to 1.0 eV too low, and Fe's mean surface energy matched measurement; other magnets' are untested."}, "notes": ["The slab was started in the crystal's magnetic order, and no other was tried at the face.", "The surface stress is rough: in our test on one face of a metal, it went from 0.8 to 1.9 N/m with the mesh and the thickness.", "The moments are sizes, for each element's outermost atoms, however deep those lie. Each is within a sphere whose radius is about 0.4 of its atom's shortest bond, so a change in that bond at the face changes the value by that alone.", "The cut breaks 21.9 Sc–C (2.25 to 2.67 Å), 18.3 Sc–Sc (3.19 to 3.41 Å), 12.8 Sc–Cr (2.77 to 2.98 Å) and 5.5 Cr–C (1.98 to 2.08 Å) bonds per nm², for the two new faces together.", "The slab is bare and stoichiometric. A learned potential (PET-OMat) chose its cut and starting positions, from which r²SCAN relaxed it. A reconstruction may have been missed, and no other thickness was tried.", "The remaining notes are on the crystal's structure and ground state.", "r²SCAN puts the magnetic metals Cr, Fe and Co too low in energy beside many of their compounds, so one that has been made can seem unstable, most of all where that element is among its competing phases.", "r²SCAN can give a metal moments that are too large, or that the real one lacks, and can choose the wrong order."], "structure": {"cell": {"a": 5.771, "b": 14.095, "c": 3.284}, "sites": [["Sc", "2a", 0, 0, 0], ["Sc", "2d", 0, 0.5, 0.5], ["Sc", "4g", 0.1242, 0.3129, 0], ["Cr", "4h", 0.2013, 0.1539, 0.5], ["C", "4g", 0.1819, 0.5919, 0], ["C", "4h", 0.1053, 0.7784, 0.5], ["C", "4h", 0.1376, 0.8825, 0.5]], "relaxed_in": "r²SCAN", "starting_structure": "a measured one from the Crystallography Open Database", "slab": {"atoms": 120, "thickness_A": 12.2, "surface_cell": {"a": 6.64, "b": 16.59, "gamma": 96.1}}}, "values": {"surface_energy_J_per_m2": 1.86, "work_function_eV": 3.58, "tensile_surface_stress_averaged_over_directions_N_per_m": -0.3, "outer_atoms_move_out_from_slab_middle_A": {"C": -0.27}, "moment_within_spheres_of_topmost_atoms_μB": {"Cr": 2.23}, "their_moment_within_spheres_in_the_crystal_μB": {"Cr": 1.04}}, "ground_state": {"method": "r²SCAN", "program": "dft", "energy_above_hull_meV_per_atom": 13, "magnetic_order": "ferromagnetic"}, "run_times": {"this_property": ["The learned potential PET-OMat, first guess at the structure, which DFT may not use (24 atoms): 13 s on 4 vCPUs (AMD EPYC).", "The learned potential PET-OMat, screening and relaxations of candidate slabs, 4 runs: from 71 s (at most 96 atoms, 1 face) to 5.8 min (at most 96 atoms, 12 faces) on 16 vCPUs, summing to 13 min.", "r²SCAN relaxation in a fixed cell, 3 runs (spin-polarised, cell with vacuum): from 57 s (24 atoms, 77 k-points, 6 steps) to 14 min (120 atoms, 18 k-points, 7 steps) on 16 vCPUs (AMD EPYC), summing to 17 min.", "r²SCAN single point, 6 runs (spin-polarised): from 62 s (24 atoms, 850 k-points) to 8.8 min (120 atoms, 36 k-points, cell with vacuum) on 16 vCPUs (AMD EPYC), summing to 18 min.", "Together these used 13 vCPU-hours.", "These runs were for 3 cuts of its faces together."]}}